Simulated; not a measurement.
{"formula": "Sn2Nb2O7", "space_group": "Fd-3m", "property": "orbital make-up of the electronic states", "method": {"name": "r²SCAN, with Löwdin's projections of the states", "program": "our DFT code", "known_error": "In our tests on 61 crystals, our DFT code and VASP agreed within 0.05 eV on a centre and 1 point on a share nine times in ten, but another choice of orbitals often changes a share by 10 to 60% of itself, and typically moves a centre by 0.1 eV, or by 0.3 for an early metal's d and 0.7 for a metal's p."}, "notes": ["Our DFT code projects the states on free atoms' orbitals, made orthogonal by Löwdin's method, and our own script averages over energy, so counts and shares are approximate.", "A shell's centre is the mean energy of the middle 80% of its filled states, over all its element's atoms, and its marks are the means around their 10% and 90% points. Its count includes its share of the bonds, so a formally empty shell has one too.", "What a shell has below the lowest energy that is counted, as in the 2s bands of N, O and F, is left out, so its count can be short.", "Energies are from the valence-band top, and states are counted down to −12 eV, or −17 for Sn 5s. A shell may have gaps between its marks, so its centre is a mean and needn't be a level. Weight in a distant band can pull a mark far out, and the centre too.", "The shares of the highest filled and the lowest empty state are means over any states that are degenerate with them. Those within 0.3 eV can differ, since a flatter band nearby can outweigh that state.", "The rest of the states lies in shells that aren't named, such as most elements' outer s, or in no orbital, as between the atoms. Most metals' empty p shells aren't projected on, so their neighbours' counts and shares take in part of that weight.", "These states are calculated without spin–orbit coupling, which would split Sn 5p."], "structure": {"origin_choice": 2, "cell": {"a": 10.618}, "sites": [["Sn", "16c", 0, 0, 0], ["Nb", "16d", 0.5, 0.5, 0.5], ["O", "8a", 0.125, 0.125, 0.125], ["O", "48f", 0.4363, 0.125, 0.125]], "relaxed_in": "r²SCAN", "starting_structure": "a calculated one from the Materials Project"}, "values": {"filled_shells": {"Sn 5s": {"electrons_per_atom": 1.8, "centre_eV": -4.44, "lower_mark_eV": -7.7, "upper_mark_eV": -0.1}, "Sn 5p": {"electrons_per_atom": 0.9, "centre_eV": -4.68, "lower_mark_eV": -6.7, "upper_mark_eV": -2.0}, "Nb 4d": {"electrons_per_atom": 2.5, "centre_eV": -5.84, "lower_mark_eV": -7.5, "upper_mark_eV": -2.9}, "O 2p": {"electrons_per_atom": 4.9, "centre_eV": -4.47, "lower_mark_eV": -7.0, "upper_mark_eV": -2.6}}, "shares_within_0.3_eV_of_the_valence_band_top_percent": {"O 2p": 49, "Sn 5s": 38, "Nb 4d": 10, "Sn 5p": 2, "the rest": 2}, "shares_within_0.3_eV_of_the_conduction_band_bottom_percent": {"Nb 4d": 79, "O 2p": 14, "Sn 5p": 5, "the rest": 2}, "shares_of_the_highest_filled_state_percent": {"O 2p": 52, "Sn 5s": 38, "Nb 4d": 7, "Sn 5p": 1, "the rest": 2}, "shares_of_the_lowest_empty_state_percent": {"Nb 4d": 86, "O 2p": 10, "the rest": 4}}, "ground_state": {"method": "r²SCAN", "program": "our DFT code", "energy_above_hull_meV_per_atom": 144, "magnetic_order": "none"}, "notes_on_the_results": {"notes": ["The remaining notes are on the crystal's structure and ground state.", "At its size, the gap in r²SCAN is typically 20 to 40% too narrow, by our tests, and can be under half the real one."]}, "run_times": {"this_property": ["Our DFT code, r²SCAN single point with density of states (22 atoms, 4×4×4 k-mesh, 9×9×9 k-mesh for the density of states): 17 s on 16 vCPUs (AMD EPYC)."]}}